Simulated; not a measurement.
{"formula": "Ba", "space_group": "Im-3m", "property": "the elastic constants, and the bulk, shear and Young's moduli", "method": {"name": "small strains, starting from the crystal as relaxed in BLYP", "program": "our DFT code", "run_in": "BLYP", "as_run": ["Our DFT code strained the relaxed crystal, in BLYP."], "in_general": "The cell is strained slightly along each independent direction, its atoms are relaxed, and the elastic constants are read from the stresses, in the ground state's own method and magnetic order. The moduli are Hill's means for a dense polycrystal at 0 K. They say how a perfect crystal gives at first, and nothing of when it yields or breaks. Our DFT code, VASP or ABINIT gives the forces and stresses, and our own scripts fit the constants to them. Outside our DFT code they also relax the atoms, and they correct VASP's stress for its cutoff."}, "notes": ["Our DFT code strained the relaxed crystal, in BLYP."], "caution": "Some of these results are doubtful; see the notes after them.", "values": {"bulk_modulus_in_GPa": 8, "shear_modulus_in_GPa": 5, "Young's_modulus_in_GPa": 12}, "structure": {"cell": {"a": 5.102}, "sites": [["Ba", "2a", 0, 0, 0]], "relaxed_in": "BLYP", "starting_structure": "a measured one from the Crystallography Open Database"}, "notes_on_the_results": {"notes": ["Elastic constants in GPa (atoms relaxed under strains of about 2%): C₁₁ = 10.6, C₁₂ = 7.3, C₄₄ = 9.1.", "A polycrystal, by Hill's mean: bulk modulus 8.4 GPa, shear modulus 4.7 GPa, Young's modulus 11.9 GPa, Poisson's ratio 0.26. The crystal is so anisotropic that the mean is only a rough guide, since Reuss's and Voigt's bounds put the shear modulus between 3.3 and 6.1 GPa."]}, "run_times": {"this_calculation": ["Our DFT code, BLYP relaxation in a fixed cell for the elastic constants, 2 runs (1 atom, 19×19×19 k-mesh, 1 step): 10 s each on 4 vCPUs (AMD EPYC)."]}}